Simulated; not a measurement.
{"formula": "AlCl3", "space_group": "C2/m", "property": "relaxed structure and formation energy", "method": {"name": "r²SCAN+rVV10", "program": "dft", "known_error": "On layered crystals in our tests, it missed measured formation enthalpies by 0.08 eV per atom and volumes by 1.9% on average. Its competing phases and elements may have used one too. Put on one zero, their energies agreed within 0.13 meV per atom in nine of ten, but about one magnetic run in fifty ended in another state."}, "notes": ["A learned potential took the relaxation's first steps, and DFT finished it. No distortion of lower symmetry was looked for, except any that an order of spins or orbitals brings, so the crystal may be unstable against one.", "The hull is built from a list of measured and predicted phases of these elements, in the same method. Most of those were relaxed by a learned potential and then loosely by DFT, which in a few left the potential's cell as it was.", "A label such as Cl1 counts that element's sites, in the structure's order.", "The formation energy is relative to fcc Al and Cl₂ molecules.", "The gap of a halide in r²SCAN+rVV10 is typically 25 to 35% too narrow, by our tests."], "values": {"formation_energy_eV_per_atom": -1.856, "energy_above_hull_meV_per_atom": 0, "cohesive_energy_eV_per_atom": 3.78, "band_gap_eV": 5.77, "gap_is_direct": false, "least_direct_gap_eV": 5.86, "density_g_per_cm3": 2.51, "volume_Å3_per_atom": 22.05, "magnetic_order": "none", "dimensions_of_bonding": 2, "is_polar": false, "nearest_neighbours_Å": {"Al–Cl": 2.32}, "neighbours": {"Al": "6 Cl at 2.32 Å [AlCl₆ octahedron, angles 85 to 94°]", "Cl1": "2 Al at 2.32 Å (95° apart)", "Cl2": "2 Al at 2.32 Å (95° apart)"}, "shortest_distances_of_other_pairs_Å": {"Al–Al": 3.42}, "lowest_mixture_of_other_formulas": [{"formula": "Al3Cl7", "space_group": "Pna2_1", "share_of_atoms": 0.833, "formation_energy_eV_per_atom": -1.548, "structure_is_by_analogy": true}, {"formula": "Cl2", "space_group": "Cmce", "share_of_atoms": 0.167, "formation_energy_eV_per_atom": -0.207, "structure_is_from": "the Materials Project"}], "energy_above_that_mixture_meV_per_atom": -531}, "measured": ["Measured at an unlisted temperature: a = 5.914 Å, b = 10.234 Å, c = 6.148 Å and β = 108.25° (Zhurnal Neorganicheskoi Khimii 37, 266, 1992; COD 1535669). The relaxed volume is 0.2% smaller. In the measured cell, the relaxed fractional coordinates put every atom within 0.02 Å of its measured place.", "The measured enthalpy of formation is −1.828 eV per atom, at room temperature, taken here to be of the form with space group C2/m (quoted by Friedrich et al., arXiv:1811.08952, 2018).", "The measured melting point is 466 K (quoted by Woitke et al., arXiv:1712.01010, 2017).", "The measured heat capacity is 22.77 J/(K·mol of atoms), at 298.15 K (quoted by the CRC Handbook of Chemistry and Physics, 2000).", "The measured standard entropy is 27.32 J/(K·mol of atoms), at 298.15 K (quoted by the CRC Handbook of Chemistry and Physics, 2000).", "A measured enthalpy of formation is usually for about 298 K, and from the elements in their standard states. It includes zero-point motion and the heat that the compound and its elements take up from 0 K, which a calculated formation energy leaves out.", "Measured: cohesive energy 3.59 eV per atom (heats of formation).", "Measured: cohesive energy 333.6 kcal/mol.", "Measured: density 2.48 g/cm³ (monoclinic, calculated from unit cell).", "Measured: density 2.44 g/cm³ (288 to 298 K).", "Measured: formation enthalpy -704.2 kJ/mol (298.15 K).", "Measured: formation enthalpy -705.5 kJ/mol (monoclinic, D0_15 type, 298 K).", "Measured: formation enthalpy -704 kJ/mol (298 K).", "Measured: volume 22.09 Å³/atom (diffraction)."], "structure": {"cell": {"a": 5.924, "b": 10.254, "c": 6.12, "beta": 108.36}, "sites": [["Al", "4g", 0, 0.1665, 0], ["Cl", "4i", 0.2165, 0, 0.2294], ["Cl", "8j", 0.2478, 0.1783, 0.7727]], "relaxed_in": "r²SCAN+rVV10", "before_relaxation": {"source": "a measured one from the Crystallography Open Database", "space_group": "C2/m", "cell": {"a": 5.914, "b": 10.234, "c": 6.148, "beta": 108.25}, "sites": [["Al", "4g", 0, 0.1662, 0], ["Cl", "4i", 0.2147, 0, 0.2263], ["Cl", "8j", 0.2482, 0.1787, 0.7752]]}}, "notes_on_the_results": {"notes": ["Through its 6 Cl, Al shares edges with 3 Al.", "The strongest bonds, judged by their lengths, form layers, and the shortest contact between those is Cl–Cl at 3.65 Å.", "Learned potentials relaxed some other structures of this formula and put them higher, and DFT didn't calculate them. The nearest are in space groups P2_1/c, P-1 and P-3m1, and are estimated to lie about 65, 65 and 920 meV per atom higher.", "The relaxed crystal is itself among the listed phases, one from the Materials Project, and the Materials Project or the COD lists a sample in its space group.", "No moments survive from a start with parallel spins.", "The band gap is indirect, from the zone-boundary point k = (0, 1, 0) to the zone-boundary point k = (0.5, 0.5, −0.5). The least direct gap lies at the zone-boundary point k = (0, 1, 0). Here k is in the reciprocal axes of the conventional cell."]}, "run_times": {"relaxation_and_ground_state": ["r²SCAN+rVV10 single point (8 atoms, 60 k-points, spin-polarised): 9 s on 4 vCPUs (Intel Xeon Platinum 8488C).", "r²SCAN+rVV10 relaxation (8 atoms, 60 k-points, 7 steps): 19 s on 4 vCPUs (Intel Xeon Platinum 8488C).", "r²SCAN+rVV10 relaxation (8 atoms, 240 k-points, 2 steps): 4 s on 16 vCPUs (AMD EPYC).", "r²SCAN+rVV10 single point with band energies, 2 runs (8 atoms, 60 k-points): 6 s (bands at 12 k-points) and 10 s (bands at 95 k-points) on 4 vCPUs (Intel Xeon 6975P-C).", "Together these used 4.0 vCPU-minutes."]}}